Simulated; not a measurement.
{"formula": "Pt2Au7", "space_group": "P-62m", "property": "relaxed structure and formation energy", "method": {"name": "r²SCAN", "program": "dft", "known_error": "On alloys and other crystals with few anions or none in our tests, it missed measured formation enthalpies by 0.05 eV per atom and volumes by 1.5% on average. Its competing phases and elements may have used any of our builds. Put on one zero, their energies agreed within 0.13 meV per atom in nine of ten, but about one magnetic run in fifty ended in another state."}, "notes": ["A learned potential took the relaxation's first steps, and DFT finished it. No distortion of lower symmetry was looked for, except any that an order of spins or orbitals brings, so the crystal may be unstable against one.", "The values with spin–orbit coupling rest on a further run, with no atom moved. All the others leave it out.", "The hull is built from a list of measured and predicted phases of these elements, in the same method. Most of those were relaxed by a learned potential and then loosely by DFT, which in a few left the potential's cell as it was.", "In our tests the cohesive energies of 22 transition metals missed by 0.4 eV per atom on average, and a compound carries its elements' errors in proportion.", "The states at the Fermi level are averaged over about 0.1 eV.", "A label such as Au1 counts that element's sites, in the structure's order.", "The formation energy is relative to fcc Pt and fcc Au.", "Our list of phases has no other structure of this formula, so none was compared."], "structure": {"cell": {"a": 7.965, "c": 2.812}, "sites": [["Pt", "2c", "1/3", "2/3", 0], ["Au", "1b", 0, 0, 0.5], ["Au", "3f", 0.3113, 0, 0], ["Au", "3g", 0.6388, 0, 0.5]], "relaxed_in": "r²SCAN", "before_relaxation": {"source": "a calculated one from the Alexandria database", "space_group": "P-62m", "cell": {"a": 8.019, "c": 2.858}, "sites": [["Pt", "2c", "1/3", "2/3", 0], ["Au", "1b", 0, 0, 0.5], ["Au", "3f", 0.3101, 0, 0], ["Au", "3g", 0.6378, 0, 0.5]]}}, "values": {"formation_energy_eV_per_atom": 0.068, "energy_above_hull_meV_per_atom": 68, "cohesive_energy_eV_per_atom": 3.86, "band_gap_eV": 0.0, "states_at_fermi_level_per_eV_per_atom": 0.36, "unenhanced_sommerfeld_coefficient_mJ_per_K2_per_mol_of_atoms": 0.85, "density_g_per_cm3": 19.01, "volume_Å3_per_atom": 17.17, "magnetic_order": "none", "formation_energy_with_spin_orbit_eV_per_atom": 0.067, "band_gap_with_spin_orbit_eV": 0.0, "states_at_fermi_level_with_spin_orbit_per_eV_per_atom": 0.4, "dimensions_of_bonding": 3, "is_polar": false, "nearest_neighbours_Å": {"Pt–Au": 2.75, "Au–Au": 2.81}, "neighbours": {"Pt": "9 Au (3 at 2.75 and 6 at 2.91 Å) and 2 Pt at 2.81 Å", "Au1": "11 Au (2 at 2.81, 6 at 2.85 and 3 at 2.88 Å)", "Au2": "2 Pt at 2.75 Å and 10 Au at 2.81 to 3.04 Å [anticuboctahedron]", "Au3": "9 Au at 2.81 to 3.04 Å and 4 Pt at 2.91 Å"}, "lowest_mixture_of_other_formulas": [{"formula": "Au", "share_of_atoms": 0.778}, {"formula": "Pt", "share_of_atoms": 0.222}], "energy_above_that_mixture_meV_per_atom": 68}, "notes_on_the_results": {"notes": ["No lower state came from starting with parallel or opposed spins."]}, "run_times": {"relaxation_and_ground_state": ["The learned potential PET-MAD, first guess at the structure, which DFT may not use (9 atoms): 9 s on 4 vCPUs (Intel Xeon).", "r²SCAN single point, 10 runs: from 8 s (9 atoms, 300 k-points, light settings) to 37 s (9 atoms, 300 k-points, spin-polarised, light settings) on 4 vCPUs, summing to 3.3 min.", "r²SCAN single point (18 atoms, 216 k-points, spin-polarised, light settings): 28 s on 16 vCPUs (AMD EPYC).", "r²SCAN relaxation (9 atoms, 325 k-points, 5 steps): 17 s on 4 vCPUs (AMD EPYC).", "r²SCAN relaxation (9 atoms, 833 k-points, 6 steps): 12 s on 16 vCPUs (AMD EPYC).", "r²SCAN single point with band energies (9 atoms, 350 k-points, bands at 164 k-points): 11 s on 16 vCPUs (AMD EPYC).", "r²SCAN single point with density of states (9 atoms, 160 k-points, 1,280-point k-mesh for the density of states): 18 s on 4 vCPUs (AMD EPYC).", "r²SCAN+SOC single point with density of states (9 atoms, 160 k-points, 1,280-point k-mesh for the density of states): 22 s on 16 vCPUs (AMD EPYC).", "Together these used 36 vCPU-minutes."]}}